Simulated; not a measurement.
{"conductor": "Ru (hcp)", "boundary": "(11-22)[1-100] symmetric tilt boundary", "disorientation_deg": 65, "guest": "P", "series": ["The resistance that guests add to the (11-22)[1-100] symmetric tilt boundary of Ru (hcp)", "The resistance that P adds to conductors' grain boundaries"], "method": "Landauer transmission at zero bias between two semi-infinite perfect crystals, from plane-wave PAW DFT in our DFT code, in r²SCAN, PBEsol and LAK (the meta-GGA of Lebeda, Aschebrock and Kümmel), all on one structure. The junction's potential comes from a slab of 86 atoms, with about 15 Å or more of each crystal, k-points that span 38 Å or more, a Gaussian smearing of 0.1 eV and no search for lower electronic states. Each crystal's potential comes from a bulk run of its own. The plane waves fade out smoothly around 450 eV in r²SCAN, 360 eV in PBEsol and 570 eV in LAK. The conductance per area, G, is averaged over the electrons' energies at 300 K, with the atoms at rest, and is summed over 519 inequivalent k-points in r²SCAN, which the program refined. With G₁ and G₂ the perfect crystals' ballistic conductances, the specific resistance is 1/G − (1/G₁ + 1/G₂)/2, a formula that takes the arriving electrons' directions to be randomised. 1 fΩ m² is 10⁻¹⁵ Ω m². Those sizes and methods are of the cell with 4.23 guests per nm². The clean boundary has the same cutoffs, in its own repeat.", "structure_found_by": "The clean boundary is flat, ordered and at 0 K. 2,347 trials on interatomic potentials, ranked by the learned potential PET-MAD, proposed its forms. r²SCAN relaxed the best in a periodic bicrystal, whose boundaries are about 13 Å apart, and this is the lowest that ended soundly, or the simplest that ties with it. It was then set between two perfect crystals at r²SCAN's lattice, which were held at the offset of that bicrystal's grains, and r²SCAN relaxed the 20 Å between them again, in a slab with about 7 Å or more of each. At 1.06 guests per nm², a learned potential proposed the guest's sites, r²SCAN relaxed 5 of them, and the lowest sound one was taken. Each denser cell starts from that site in a smaller repeat, with no new search, so it needn't be the lowest form at its coverage, and whether it would form wasn't calculated. Every cell was relaxed as a bicrystal with guests at one of its two boundaries, whose grains could part and slide, and then between perfect crystals as the clean one was. The guests are an ordered array, and not a random one. The dilute guest had no moment over 0.1 μB, so no cell has spin.", "tests": "On 15 ordered grain boundaries in 11 conductors, 25 Å of each crystal in the slab changed the resistance by at most 0.5%. Relaxing a region about 10 Å thicker around each of those boundaries changed its resistance by at most 2%. As a second code, SIESTA with TBtrans repeated 200 of our smaller ordered boundaries in PBEsol, on the same structures and by the same formula. Of those, 95 had a guest, and 183 were drawn at random. It gave no result on 2 more. Our DFT code's whole resistance differed from SIESTA's by a median 1.3%, and by at most 20%. In seven null tests, in which the guest was the host's own atom in a shaken supercell, the resistance came within 1.5% of the clean boundary's, and our margin for a real change is twice that. Without the refined run, what the guests add in the main method moved by a median 0.2% of the clean boundary's resistance, and by at most 3%, in 51 cells of 19 cases. A null test at copper's coherent twin was then 3.6% off, so without that run the margin is 7% at a boundary that reflects under a tenth.", "lab_check": "We found no usable measurement of what a known amount of an impurity adds to a boundary's resistance. On elemental metals' clean boundaries this method missed its lab check, as in earlier studies, since real polycrystals resisted up to several times as much.", "the_dilute_site": {"about": "In r²SCAN, PBEsol and RPBE, on r²SCAN's structures, scaled to each method's lattice, at a fixed length and at 0 K. A negative energy favours the boundary over the guest's lowest site in the bulk. In 20 tests, twice the area moved such an energy by about 0.04 eV on average (3 to 6% of the mean size), and by 0.2 eV at most. The lab check above isn't of these energies.", "sort": "in place of Ru", "distance_from_the_boundary's_plane_A": 1.37, "segregation_energy_eV": {"r²SCAN": -0.64, "PBEsol": -0.63, "RPBE": -0.61}}, "by_coverage": [{"guests_per_nm2": 1.06, "guests'_spacing_along_their_rows_and_between_those_A": [10.1, 9.3], "doubts": ["Some of these results are doubtful; see the notes after them."], "results": {"r²SCAN": {"specific_resistance_fOhm_m2": 0.478, "conductance_per_fOhm_m2": 0.9321, "perfect_crystal's_ballistic_conductance_per_fOhm_m2": 1.68, "percent_of_channels_reflected": 44.5, "program's_estimate_of_the_k_sum's_error_in_the_conductance_percent": 0.9}, "PBEsol": {"specific_resistance_fOhm_m2": 0.481, "conductance_per_fOhm_m2": 0.9272, "perfect_crystal's_ballistic_conductance_per_fOhm_m2": 1.67, "percent_of_channels_reflected": 44.6, "program's_estimate_of_the_k_sum's_error_in_the_conductance_percent": 0.9}, "LAK": {"specific_resistance_fOhm_m2": 0.479, "conductance_per_fOhm_m2": 0.9327, "perfect_crystal's_ballistic_conductance_per_fOhm_m2": 1.69, "percent_of_channels_reflected": 44.7, "program's_estimate_of_the_k_sum's_error_in_the_conductance_percent": 0.9}}, "clean_boundary's_specific_resistance_fOhm_m2": {"r²SCAN": 0.392, "PBEsol": 0.393, "LAK": 0.394}, "added_resistance_fOhm_m2": {"r²SCAN": 0.086, "PBEsol": 0.087, "LAK": 0.085}, "added_as_percent_of_the_clean": {"r²SCAN": 22, "PBEsol": 22, "LAK": 22}, "agreement": "All 3 methods with a value have it raise the resistance, by 22%.", "in_r²SCAN": {"guest's_neighbours_within_1.25_times_its_shortest_bonds_A": {"Ru": [2.45, 2.52, 2.54, 2.54, 2.56, 2.57, 2.64, 2.71, 2.78, 2.81, 2.94]}, "widening_over_the_clean_boundary_A": -0.02, "grains'_slide_from_the_start_A": 0.01, "largest_change_in_a_distance_under_3.5_A_from_the_start_A": 0.01, "guest's_Bader_charge_e": -0.35}, "notes_on_the_results": {"doubts": ["In r²SCAN and PBEsol and LAK this cell or the clean one lacks the second, refined self-consistent run, so their difference is less sure."]}}, {"guests_per_nm2": 4.23, "guests'_spacing_along_their_rows_and_between_those_A": [4.7, 5.0], "doubts": ["Some of these results are doubtful; see the notes after them."], "results": {"r²SCAN": {"specific_resistance_fOhm_m2": 0.733, "conductance_per_fOhm_m2": 0.7524, "perfect_crystal's_ballistic_conductance_per_fOhm_m2": 1.68, "percent_of_channels_reflected": 55.2, "program's_estimate_of_the_k_sum's_error_in_the_conductance_percent": 0.8}, "PBEsol": {"specific_resistance_fOhm_m2": 0.737, "conductance_per_fOhm_m2": 0.7482, "perfect_crystal's_ballistic_conductance_per_fOhm_m2": 1.67, "percent_of_channels_reflected": 55.2, "program's_estimate_of_the_k_sum's_error_in_the_conductance_percent": 0.8}, "LAK": {"specific_resistance_fOhm_m2": 0.735, "conductance_per_fOhm_m2": 0.7523, "perfect_crystal's_ballistic_conductance_per_fOhm_m2": 1.68, "percent_of_channels_reflected": 55.3, "program's_estimate_of_the_k_sum's_error_in_the_conductance_percent": 0.8}}, "clean_boundary's_specific_resistance_fOhm_m2": {"r²SCAN": 0.392, "PBEsol": 0.393, "LAK": 0.394}, "added_resistance_fOhm_m2": {"r²SCAN": 0.341, "PBEsol": 0.344, "LAK": 0.342}, "added_as_percent_of_the_clean": {"r²SCAN": 87, "PBEsol": 87, "LAK": 87}, "agreement": "All 3 methods with a value have it raise the resistance, by 87%.", "in_r²SCAN": {"guest's_neighbours_within_1.25_times_its_shortest_bonds_A": {"Ru": [2.42, 2.52, 2.55, 2.56, 2.56, 2.56, 2.62, 2.72, 2.8, 2.81, 2.85]}, "widening_over_the_clean_boundary_A": -0.08, "grains'_slide_from_the_start_A": 0.04, "largest_change_in_a_distance_under_3.5_A_from_the_start_A": 0.07, "guest's_Bader_charge_e": -0.32}, "notes_on_the_results": {"doubts": ["In r²SCAN and PBEsol and LAK this cell or the clean one lacks the second, refined self-consistent run, so their difference is less sure."]}}], "the_boundary": {"about": "In r²SCAN, for the clean boundary in the periodic bicrystal. A bond joins atoms within 3.24 Å. An atom is disturbed if its neighbours lie, as a root mean square, over a tenth of the shortest bond from their places in either grain.", "lattice_constants_A": [2.704, 2.704, 4.262], "energy_J_m2": 0.768, "excess_volume_A3_per_A2": 0.13, "repeat's_area_A2": 23.6, "the_boundary's_plane_is": "a mirror", "disturbed_atoms_per_nm2": 25.4, "net_bonds_missing_per_nm2": 8.5, "shortest_distances_A": {"bicrystal": {"Ru–Ru": 2.5}, "bulk": {"Ru–Ru": 2.64}}}, "structure_at_4.23_guests_per_nm2": {"guest's_place_among_the_atoms_between_counted_from_0": 14, "repeat_in_the_plane_A": [[4.6836, 0.0, 0.0], [0.0, 5.0477, 0.0]], "lower_crystal": {"fills_the_heights_below_A": 2.92, "vectors_A": [[4.6836, 0.0, 0.0], [0.0, 5.0477, 0.0], [-2.3418, 0.7243, 1.1417]], "atoms_A": [["Ru", 1.564, 2.704, 4.632], ["Ru", 3.125, 0.904, 5.774]]}, "atoms_between_A": [["Ru", 3.126, 4.506, 3.49], ["Ru", 3.904, 1.986, 3.489], ["Ru", 0.785, 0.189, 4.63], ["Ru", 1.565, 2.711, 4.632], ["Ru", 3.125, 0.91, 5.781], ["Ru", 3.903, 3.441, 5.773], ["Ru", 0.779, 1.635, 6.899], ["Ru", 1.563, 4.152, 6.92], ["Ru", 3.126, 2.355, 8.05], ["Ru", 3.902, 4.89, 8.055], ["Ru", 1.59, 0.548, 9.165], ["Ru", 0.776, 3.081, 9.213], ["Ru", 3.875, 1.271, 10.348], ["Ru", 3.081, 3.792, 10.372], ["P", 1.643, 1.921, 11.328], ["Ru", 0.748, 4.573, 11.395], ["Ru", 3.114, 0.197, 12.645], ["Ru", 3.964, 2.741, 12.687], ["Ru", 1.601, 2.053, 13.745], ["Ru", 0.775, 4.575, 13.892], ["Ru", 3.908, 1.32, 14.949], ["Ru", 3.108, 3.834, 14.959], ["Ru", 0.79, 3.127, 16.096], ["Ru", 1.581, 0.614, 16.108], ["Ru", 3.91, 4.92, 17.237], ["Ru", 3.132, 2.4, 17.239], ["Ru", 1.573, 4.196, 18.385], ["Ru", 0.79, 1.669, 18.385], ["Ru", 3.912, 3.475, 19.519], ["Ru", 3.133, 0.951, 19.522], ["Ru", 1.572, 2.75, 20.663], ["Ru", 0.791, 0.227, 20.66], ["Ru", 3.913, 2.023, 21.806], ["Ru", 3.135, 4.547, 21.808]], "upper_crystal": {"fills_the_heights_above_A": 22.376, "vectors_A": [[-4.6836, 0.0, 0.0], [0.0, -5.0477, 0.0], [2.3418, -0.7243, 1.1417]], "atoms_A": [["Ru", 5.474, 1.67, 18.38], ["Ru", 3.913, 3.469, 19.522]]}}, "run_times": ["r²SCAN relaxation between two leads, in our DFT code (58 atoms): 11 s on one H200.", "r²SCAN relaxation of a bicrystal and its third vector, in our DFT code, 2 runs (176 atoms): 48 to 208 s each on 32 vCPUs (AMD EPYC).", "r²SCAN relaxation between two leads, in our DFT code, 2 runs (58 to 232 atoms): 52 to 1,406 s each on 32 vCPUs (AMD EPYC, Intel Xeon).", "r²SCAN transmission in our DFT code, 2 runs (86 to 344 atoms): 54 to 642 s each on one H100.", "PBEsol transmission in our DFT code, 2 runs (86 to 344 atoms): 49 to 533 s each on one H100.", "LAK transmission in our DFT code, 2 runs (86 to 344 atoms): 67 to 729 s each on one H100.", "r²SCAN transmission in our DFT code (86 atoms): 382 s on 32 vCPUs (Intel Xeon).", "LAK transmission in our DFT code (86 atoms): 782 s on 32 vCPUs (AMD EPYC 9755).", "r²SCAN relaxation of a bicrystal and its third vector, in our DFT code, 2 runs (44 atoms): 20 to 201 s each on 16 vCPUs (AMD EPYC, Intel Xeon).", "PBEsol transmission in our DFT code (86 atoms): 865 s on 32 vCPUs (AMD EPYC 9755)."]}